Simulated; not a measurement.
{"formula": "Sc6Fe2Si", "space_group": "Immm", "property": "magnetic ground state among collinear orders", "method": {"name": "r²SCAN", "program": "dft", "known_error": "On metals of V to Ni other than oxides and halides in our tests, it told rightly whether a magnet has a net moment or is an antiferromagnet in 82 of 96, made strong magnets' net moments 14% too large on average, and gave moments to 13 of 22 that have no magnetic order. Its competing phases and elements may have used any of our builds. Put on one zero, their energies agreed within 0.13 meV per atom in nine of ten, but about one magnetic run in fifty ended in another state."}, "notes": ["The moments are spins alone, and a site's is that within a sphere whose radius is about 0.4 of its atom's shortest bond.", "A label such as Sc1 counts that element's sites, in the structure's order.", "Moments that are too large can reverse the polarisation's sign, as they do in iron.", "r²SCAN puts the magnetic metals Cr, Fe and Co too low in energy beside many of their compounds, so one that has been made can seem unstable, most of all where that element is among its competing phases.", "In our tests r²SCAN made most magnetic metals' net moments too large, a few by over half. A weak moment can be several times too large, and even a large one may not be real."], "caution": "Some of these results are doubtful; see the notes after them.", "values": {"magnetic_order": "ferromagnetic", "kind_of_order_is_decided_in_this_method": false, "net_moment_μB_per_formula_unit": 1.68, "magnetisation_T": 0.11, "site_moments_μB": {"Sc1": -0.15, "Sc2": -0.23, "Sc3": -0.25, "Fe1": 2.05, "Fe2": 2.01}, "spin_polarisation_at_fermi_level_percent": -22, "list_of_orders": [{"order": "parallel spins", "energy_meV_per_magnetic_atom": 0}, {"order": "spins opposed in none of the Fe2–Fe2 pairs at 2.14 Å, none of the Fe1–Fe1 pairs at 2.27 Å, none of the Fe1–Fe2 pairs at 3.68 Å and half at 5.60 Å", "energy_meV_per_magnetic_atom": 2.5}, {"order": "spins opposed in none of the Fe2–Fe2 pairs at 2.14 Å, none of the Fe1–Fe1 pairs at 2.27 Å, none of the Fe1–Fe2 pairs at 3.68 Å and all at 5.60 Å", "energy_meV_per_magnetic_atom": 4.4}, {"order": "spins opposed in all of the Fe2–Fe2 pairs at 2.14 Å, none of the Fe1–Fe1 pairs at 2.27 Å, none of the Fe1–Fe2 pairs at 3.68 Å and half at 5.60 Å", "energy_meV_per_magnetic_atom": 77}]}, "structure": {"cell": {"a": 8.902, "b": 8.734, "c": 9.141}, "sites": [["Sc", "8l", 0, 0.2968, 0.242], ["Sc", "8m", 0.2058, 0, 0.1808], ["Sc", "8n", 0.2715, 0.3183, 0], ["Fe", "4g", 0, 0.1302, 0], ["Fe", "4i", 0, 0, 0.3829], ["Si", "2b", 0, 0.5, 0.5], ["Si", "2d", 0.5, 0, 0.5]], "relaxed_in": "r²SCAN", "starting_structure": "a calculated one from the Alexandria database"}, "ground_state": {"method": "r²SCAN", "program": "dft", "energy_above_hull_meV_per_atom": 98}, "notes_on_the_results": {"notes": ["By their coarse meshes of k-points, the list's energies can be several meV off.", "The polarisation is averaged over about 0.1 eV, and is negative since it favours the minority spin.", "The magnetic order is undecided, since the lowest states are too close to rank with confidence. One of them has opposed spins and no net moment, and the values are for another.", "This is the lowest state found from 26 collinear starts. The list's distances and energies, per Fe, are from rougher runs with fewer k-points, on the structure relaxed from parallel spins. With the two compared states relaxed and with the full k-points, the best other state lies 2.7 meV per Fe higher. The list leaves out further states, from +44 up."]}}